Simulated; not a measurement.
{"formula": "In5Al", "space_group": "P4/mmm", "property": "relaxed structure and formation energy", "method": {"name": "r²SCAN", "program": "dft", "known_error": "On alloys and other crystals with few anions or none in our tests, it missed measured formation enthalpies by 0.05 eV per atom and volumes by 1.5% on average. Its competing phases and elements may have used any of our builds. Put on one zero, their energies agreed within 0.13 meV per atom in nine of ten, but about one magnetic run in fifty ended in another state."}, "notes": ["The hull is built from a list of measured and predicted phases of these elements, in the same method. Most of those were relaxed by a learned potential and then loosely by DFT, which in a few left the potential's cell as it was.", "The states at the Fermi level are averaged over about 0.1 eV.", "A label such as In1 counts that element's sites, in the structure's order.", "Our list of phases has no other structure of this formula, so none was compared."], "values": {"formation_energy_eV_per_atom": 0.073, "energy_above_hull_meV_per_atom": 89, "cohesive_energy_eV_per_atom": 2.52, "band_gap_eV": 0.0, "states_at_fermi_level_per_eV_per_atom": 0.42, "unenhanced_sommerfeld_coefficient_mJ_per_K2_per_mol_of_atoms": 0.98, "density_g_per_cm3": 6.75, "volume_Å3_per_atom": 24.63, "magnetic_order": "none", "dimensions_of_bonding": 3, "is_polar": false, "nearest_neighbours_Å": {"In–Al": 3.08, "In–In": 3.23}, "neighbours": {"In1": "12 In (4 at 3.23 and 8 at 3.38 Å) [cuboctahedron]", "In2": "4 Al at 3.08 Å and 8 In (4 at 3.23 and 4 at 3.41 Å) [cuboctahedron]", "In3": "12 In (4 at 3.23, 4 at 3.38 and 4 at 3.41 Å) [cuboctahedron]", "Al": "8 In at 3.08 Å and 4 Al at 3.23 Å [cuboctahedron]"}, "lowest_mixture_of_other_formulas": [{"formula": "In", "space_group": "Cmce", "share_of_atoms": 0.833, "formation_energy_eV_per_atom": -0.019, "lies_below_the_elements_reference": true, "structure_is_by_analogy": true}, {"formula": "Al", "share_of_atoms": 0.167}], "energy_above_that_mixture_meV_per_atom": 89}, "structure": {"cell": {"a": 3.232, "c": 14.153}, "sites": [["In", "1a", 0, 0, 0], ["In", "2g", 0, 0, 0.3543], ["In", "2h", 0.5, 0.5, 0.1759], ["Al", "1d", 0.5, 0.5, 0.5]], "relaxed_in": "r²SCAN", "before_relaxation": {"source": "a calculated one from the Alexandria database", "space_group": "P4/mmm", "cell": {"a": 3.396, "c": 13.289}, "sites": [["In", "1a", 0, 0, 0], ["In", "2g", 0, 0, 0.356], ["In", "2h", 0.5, 0.5, 0.1775], ["Al", "1d", 0.5, 0.5, 0.5]]}}, "notes_on_the_results": {"notes": ["DFT reaches this structure both by itself and after a learned potential has taken the relaxation's first steps. No distortion of lower symmetry was looked for, except any that an order of spins or orbitals brings, so the crystal may be unstable against one.", "The formation energy is relative to tetragonal In and fcc Al.", "No moments survive from a start with parallel spins."]}, "run_times": {"relaxation_and_ground_state": ["The learned potential PET-MAD, first guess at the structure, which DFT may not use (6 atoms): 14 s on 4 vCPUs (AMD EPYC).", "r²SCAN single point, 4 runs (6 atoms): from 4 s (256 k-points, light settings) to 9 s (64 k-points, spin-polarised) on 4 vCPUs (AMD EPYC), summing to 27 s.", "r²SCAN relaxation, 8 runs (6 atoms): from 10 s (128 k-points, 6 steps) to 20 s (288 k-points, 9 steps) on 4 vCPUs, summing to 1.8 min.", "r²SCAN relaxation, 2 runs (6 atoms): 10 s (676 k-points, 5 steps) and 11 s (588 k-points, 7 steps) on 16 vCPUs (AMD EPYC).", "r²SCAN single point with band energies (6 atoms, 288 k-points, bands at 162 k-points): 8 s on 4 vCPUs (AMD EPYC).", "Together these used 16 vCPU-minutes."]}}